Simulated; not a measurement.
{"formula": "C12H16Cl3N8Ru", "space_group": "C2/c", "property": "Mössbauer parameters", "of": {"nucleus": "99Ru"}, "method": {"name": "r²SCAN+rVV10", "program": "dft", "known_error": "In our tests its isomer shifts missed 11 measured ones by 0.06 mm/s on average, of a range of 1.9."}, "notes": ["The parameters are for atoms at rest. Velocities are for the γ ray of 89.4 keV. The coupling is eQVzz, for the excited level's tabulated quadrupole moment Q of +231 mb (Stone, IAEA, INDC(NDS)-0833, 2021).", "The hyperfine field rests on the calculated magnetic order, leaves out its orbital and dipolar parts, which can be as large, and isn't given as a value. In our tests on two oxides, with parallel spins, it was 0.9 and 2.9 times the measured one.", "The isomer shift is against Ru metal, from the density at the nucleus by a straight line that is fitted to the measured shifts of 11 sites. Four of those are complex ions, which we calculated in salts of our own choice. We haven't compared this nucleus's calculated couplings with measured ones.", "The gradients are those of the magnetic state, whose order, uneven filling of the orbitals or slight distortion can give a site a gradient or an asymmetry that the structure's symmetry forbids.", "The gradient at Ru depends on how its open d shell is filled, which spin–orbit coupling, left out here, can change. In our tests on four salts of Fe with nearly degenerate d orbitals, the splittings were mostly 1.6 to 3 times too large.", "The remaining notes are on the crystal's structure and ground state.", "Without a U, the gap in r²SCAN+rVV10 of a compound with moments on an open d shell can be several times too narrow.", "r²SCAN+rVV10 can choose the wrong magnetic order, or give one to a crystal that really has none."], "caution": "The crystal's structure or ground state is in some doubt; see the notes after the results.", "structure": {"cell": {"a": 9.544, "b": 18.481, "c": 9.643, "beta": 89.65}, "sites": [["Ru", "4e", 0, 0.1339, 0.25], ["C", "8f", 0.0846, 0.1705, 0.5517], ["C", "8f", 0.0959, 0.3472, 0.931], ["C", "8f", 0.1792, 0.1509, 0.6505], ["C", "8f", 0.1953, 0.3289, 0.8352], ["C", "8f", 0.2102, 0.0925, 0.0257], ["C", "8f", 0.224, 0.0914, 0.4578], ["N", "8f", 0.1136, 0.1327, 0.4317], ["N", "8f", 0.1576, 0.3964, 0.0174], ["N", "8f", 0.184, 0.1331, 0.1365], ["N", "8f", 0.2336, 0.3984, 0.411], ["H", "8f", -0.011, 0.3304, 0.9461], ["H", "8f", -0.0019, 0.2078, 0.5565], ["H", "8f", 0.1088, 0.4232, 0.0975], ["H", "8f", 0.1371, 0.0562, 0.9766], ["H", "8f", 0.1551, 0.4264, 0.3627], ["H", "8f", 0.1922, 0.167, 0.7569], ["H", "8f", 0.1911, 0.292, 0.7489], ["H", "8f", 0.2248, 0.4441, 0.6155], ["Cl", "4e", 0, 0.0071, 0.25], ["Cl", "4e", 0, 0.2605, 0.25], ["Cl", "4e", 0, 0.4881, 0.25]], "relaxed_in": "r²SCAN+rVV10", "starting_structure": "a measured one from the Crystallography Open Database"}, "values": {"sites": {"Ru": {"isomer_shift_mm_per_s": -0.4, "quadrupole_coupling_mm_per_s": -2.07, "Vzz_1e21_V_per_m2": -26.8, "asymmetry": 0.4, "Vzz_axis": "towards a neighbouring N", "contact_hyperfine_field_T": null}}}, "ground_state": {"method": "r²SCAN+rVV10", "program": "dft", "energy_above_hull_meV_per_atom": 185, "magnetic_order": "antiferromagnetic", "kind_of_order_is_decided_in_this_method": false}, "notes_on_the_results": {"notes": ["At Ru the calculation gives a contact hyperfine field of size 18.5 T.", "By Löwdin's projections, Ru's d orbitals hold 6.66 electrons, and dxy + dx²−y² − (dxz + dyz)/2 − dz² is −0.66, with z along the axis of Vzz. These counts move charge from anions to cations, so they compare only between sites with like neighbours, and to about 0.03 electron. A positive imbalance makes Vzz more positive, but uneven p orbitals, which aren't counted, often outweigh it.", "The remaining notes are on the crystal's structure and ground state.", "The magnetic order is undecided, since the lowest states are too close to rank with confidence.", "The gap depends on the order: in r²SCAN+rVV10 and on the same k-points, another state, with a net moment of 1.0 μB per formula unit, has a gap that is 0.11 eV narrower.", "The ground state leaves out spin–orbit coupling, which is strong on Ru, and can change or remove the moments, and with them the order and any gap."]}, "run_times": {"this_property": ["r²SCAN+rVV10 single point with electric field gradients (80 atoms, 48 k-points, spin-polarised): 7.6 min on 16 vCPUs (Intel Xeon).", "r²SCAN+rVV10 single point (80 atoms, 48 k-points, spin-polarised): 7.2 min on 16 vCPUs (Intel Xeon).", "Together these used 4.0 vCPU-hours."]}}